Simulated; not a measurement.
{"series": "Loss of X from SbH2X as a radical, in the gas", "what_changes": "the ligand X", "about": "These values are gathered from the members' own records, and the series may have further members that aren't given here. A pair of members is compared in the methods that have both. The methods disagree on it if two put it in opposite orders, each by more than any stated margin, and it's otherwise too close to tell if one is within that margin. Signs are counted likewise. A percentage is null where the mean size is within the margin. Agreement between methods doesn't show that they're right.", "quantities": [{"quantity": "the reaction's enthalpy at 298 K, in kJ/mol", "methods_and_checks": ["Single points, in Gaussian bases, on PBE0-D3(BJ) structures, with shared vibrational and spin–orbit terms. CCSD(T) is in a triple-zeta basis, with MP2's correction to quadruple zeta. A member may never have been made. The check that follows covers only the members that are marked as within it. On 36 measured main-group bond enthalpies (nearly all to H, halogens or alkyls, and none of them to Ga or In), ωB97M-V is off by a mean of 10 kJ/mol (3.1%), and passes the marks that were set beforehand."], "members": [{"member": "SbH3 (X = H)", "note": "It's within the check.", "ωB97M-V": 274.9, "PBE0-D3(BJ)": 269.1, "r²SCAN-D4": 270.4, "ωB97M(2)": 278.4, "CCSD(T)": 277.3}, {"member": "SbH2Me (X = Me)", "note": "It's within the check.", "ωB97M-V": 237.4, "PBE0-D3(BJ)": 235.1, "r²SCAN-D4": 217.9, "ωB97M(2)": 243.6, "CCSD(T)": 236.5}, {"member": "SbH2Et (X = Et)", "note": "It's within the check.", "ωB97M-V": 222.8, "PBE0-D3(BJ)": 219.2, "r²SCAN-D4": 201.9, "ωB97M(2)": 231.6, "CCSD(T)": 226.8}, {"member": "SbH2(nPr) (X = nPr, propyl)", "note": "It's within the check.", "ωB97M-V": 225.7, "PBE0-D3(BJ)": 222.0, "r²SCAN-D4": 205.0, "ωB97M(2)": 234.9, "CCSD(T)": 230.2}, {"member": "SbH2(iPr) (X = iPr, isopropyl)", "note": "It's within the check.", "ωB97M-V": 209.5, "PBE0-D3(BJ)": 203.8, "r²SCAN-D4": 186.8, "ωB97M(2)": 220.6, "CCSD(T)": 217.5}, {"member": "SbH2(iBu) (X = iBu, isobutyl)", "note": "It's within the check.", "ωB97M-V": 226.2, "PBE0-D3(BJ)": 222.3, "r²SCAN-D4": 205.1, "ωB97M(2)": 235.1, "CCSD(T)": 230.4}, {"member": "SbH2(tBu) (X = tBu, tert-butyl)", "note": "It's within the check.", "ωB97M-V": 202.0, "PBE0-D3(BJ)": 193.1, "r²SCAN-D4": 176.7, "ωB97M(2)": 214.7, "CCSD(T)": 212.7}, {"member": "SbH2(vinyl) (X = vinyl, vinyl)", "ωB97M-V": 268.4, "PBE0-D3(BJ)": 264.4, "r²SCAN-D4": 247.3, "ωB97M(2)": 276.6, "CCSD(T)": 269.9}, {"member": "SbH2Ph (X = Ph)", "ωB97M-V": 276.1, "PBE0-D3(BJ)": 270.3, "r²SCAN-D4": 251.5, "ωB97M(2)": 285.5, "CCSD(T)": 278.5}, {"member": "SbH2(SiH3) (X = SiH3, silyl)", "note": "It's within the check.", "ωB97M-V": 242.8, "PBE0-D3(BJ)": 241.1, "r²SCAN-D4": 228.3, "ωB97M(2)": 246.7, "CCSD(T)": 240.7}, {"member": "SbH2(SiMe3) (X = SiMe3, trimethylsilyl)", "note": "It's within the check.", "ωB97M-V": 257.7, "PBE0-D3(BJ)": 251.6, "r²SCAN-D4": 238.8, "ωB97M(2)": 261.4, "CCSD(T)": 256.2}, {"member": "SbH2F (X = F)", "note": "It's within the check.", "ωB97M-V": 422.2, "PBE0-D3(BJ)": 412.4, "r²SCAN-D4": 421.3, "ωB97M(2)": 422.9, "CCSD(T)": 416.7}, {"member": "SbH2Cl (X = Cl)", "note": "It's within the check.", "ωB97M-V": 316.2, "PBE0-D3(BJ)": 317.3, "r²SCAN-D4": 315.7, "ωB97M(2)": 315.3, "CCSD(T)": 307.1}, {"member": "SbH2Br (X = Br)", "note": "It's within the check.", "ωB97M-V": 254.8, "PBE0-D3(BJ)": 266.9, "r²SCAN-D4": 265.2, "ωB97M(2)": 265.1, "CCSD(T)": 259.2}, {"member": "SbH2I (X = I)", "note": "It's within the check.", "ωB97M-V": 194.7, "PBE0-D3(BJ)": 211.2, "r²SCAN-D4": 204.4, "ωB97M(2)": 208.3, "CCSD(T)": 202.8}, {"member": "SbH2(NCO) (X = NCO, isocyanato)", "ωB97M-V": 307.2, "PBE0-D3(BJ)": 309.0, "r²SCAN-D4": 298.8, "ωB97M(2)": 316.4, "CCSD(T)": 307.4}, {"member": "SbH2(NH2) (X = NH2, amido)", "ωB97M-V": 253.4, "PBE0-D3(BJ)": 248.3, "r²SCAN-D4": 237.5, "ωB97M(2)": 260.2, "CCSD(T)": 251.1}, {"member": "SbH2(NHMe) (X = NHMe, methylamido)", "ωB97M-V": 226.4, "PBE0-D3(BJ)": 220.2, "r²SCAN-D4": 207.7, "ωB97M(2)": 236.0, "CCSD(T)": 229.9}, {"member": "SbH2(NHtBu) (X = NHtBu, tert-butylamido)", "ωB97M-V": 229.3, "PBE0-D3(BJ)": 223.0, "r²SCAN-D4": 209.4, "ωB97M(2)": 238.8, "CCSD(T)": 233.0}, {"member": "SbH2(NMe2) (X = NMe2, dimethylamido)", "ωB97M-V": 199.9, "PBE0-D3(BJ)": 193.1, "r²SCAN-D4": 179.3, "ωB97M(2)": 211.4, "CCSD(T)": 207.1}, {"member": "SbH2(NEtMe) (X = NEtMe, ethylmethylamido)", "ωB97M-V": 197.7, "PBE0-D3(BJ)": 191.2, "r²SCAN-D4": 177.1, "ωB97M(2)": 209.3, "CCSD(T)": 205.6}, {"member": "SbH2(NEt2) (X = NEt2, diethylamido)", "ωB97M-V": 194.2, "PBE0-D3(BJ)": 187.7, "r²SCAN-D4": 172.9, "ωB97M(2)": 205.8, "CCSD(T)": 202.7}, {"member": "SbH2(NiPr2) (X = NiPr2, diisopropylamido)", "ωB97M-V": 193.5, "PBE0-D3(BJ)": 186.4, "r²SCAN-D4": 169.2, "ωB97M(2)": 203.0, "CCSD(T)": 198.3}, {"member": "SbH2(OH) (X = OH, hydroxo)", "ωB97M-V": 316.2, "PBE0-D3(BJ)": 308.8, "r²SCAN-D4": 308.0, "ωB97M(2)": 323.0, "CCSD(T)": 315.5}, {"member": "SbH2(OMe) (X = OMe, methoxo)", "ωB97M-V": 262.4, "PBE0-D3(BJ)": 251.8, "r²SCAN-D4": 247.3, "ωB97M(2)": 273.6, "CCSD(T)": 271.3}, {"member": "SbH2(OEt) (X = OEt, ethoxo)", "ωB97M-V": 263.6, "PBE0-D3(BJ)": 252.9, "r²SCAN-D4": 248.4, "ωB97M(2)": 276.1, "CCSD(T)": 274.5}, {"member": "SbH2(OiPr) (X = OiPr, isopropoxo)", "ωB97M-V": 269.2, "PBE0-D3(BJ)": 258.9, "r²SCAN-D4": 253.1, "ωB97M(2)": 280.4, "CCSD(T)": 278.1}, {"member": "SbH2(OtBu) (X = OtBu, tert-butoxo)", "ωB97M-V": 265.0, "PBE0-D3(BJ)": 254.7, "r²SCAN-D4": 248.3, "ωB97M(2)": 275.5, "CCSD(T)": 273.6}, {"member": "SbH2(OSiMe3) (X = OSiMe3, trimethylsiloxo)", "ωB97M-V": 331.1, "PBE0-D3(BJ)": 320.9, "r²SCAN-D4": 313.4, "ωB97M(2)": 341.0, "CCSD(T)": 339.2}, {"member": "SbH2(SH) (X = SH, sulfanyl)", "ωB97M-V": 247.3, "PBE0-D3(BJ)": 251.2, "r²SCAN-D4": 243.9, "ωB97M(2)": 250.6, "CCSD(T)": 243.4}, {"member": "SbH2(SMe) (X = SMe, methanethiolato)", "ωB97M-V": 229.5, "PBE0-D3(BJ)": 231.9, "r²SCAN-D4": 223.9, "ωB97M(2)": 234.9, "CCSD(T)": 229.3}], "agreement": {"margin": 4.0, "all methods": {"on_each_member's_sign": {"agree": 31, "disagree": 0}, "on_each_pair's_order": {"agree": 390, "disagree": 16, "too_close_to_tell": 59}}, "PBE0-D3(BJ) against ωB97M-V": {"on_each_member's_sign": {"agree": 31, "disagree": 0}, "on_each_pair's_order": {"agree": 411, "disagree": 7, "too_close_to_tell": 47}, "mean_difference": -4.11, "mean_absolute_difference_as_percent_of_the_mean_size": 2.6, "mean_absolute_difference_in_changes_between_members_as_percent_of_their_mean_size": 12.1}, "r²SCAN-D4 against ωB97M-V": {"on_each_member's_sign": {"agree": 31, "disagree": 0}, "on_each_pair's_order": {"agree": 409, "disagree": 12, "too_close_to_tell": 44}, "mean_difference": -14.3, "mean_absolute_difference_as_percent_of_the_mean_size": 6.2, "mean_absolute_difference_in_changes_between_members_as_percent_of_their_mean_size": 19.5}, "ωB97M(2) against ωB97M-V": {"on_each_member's_sign": {"agree": 31, "disagree": 0}, "on_each_pair's_order": {"agree": 424, "disagree": 0, "too_close_to_tell": 41}, "mean_difference": 8.37, "mean_absolute_difference_as_percent_of_the_mean_size": 3.3, "mean_absolute_difference_in_changes_between_members_as_percent_of_their_mean_size": 7.6}, "CCSD(T) against ωB97M-V": {"on_each_member's_sign": {"agree": 31, "disagree": 0}, "on_each_pair's_order": {"agree": 424, "disagree": 1, "too_close_to_tell": 40}, "mean_difference": 3.39, "mean_absolute_difference_as_percent_of_the_mean_size": 2.0, "mean_absolute_difference_in_changes_between_members_as_percent_of_their_mean_size": 11.0}}}, {"quantity": "the length of the bond that breaks, in Å", "methods_and_checks": ["Relaxed in PBE0-D3(BJ), in the DFT code. On 33 measured gas-phase bond lengths, PBE0-D3(BJ) is off by a mean of 0.009 Å (0.5%), and passes the marks that were set beforehand."], "members": [{"member": "SbH3 (X = H)", "PBE0-D3(BJ)": 1.708}, {"member": "SbH2Me (X = Me)", "PBE0-D3(BJ)": 2.161}, {"member": "SbH2Et (X = Et)", "PBE0-D3(BJ)": 2.169}, {"member": "SbH2(nPr) (X = nPr, propyl)", "PBE0-D3(BJ)": 2.167}, {"member": "SbH2(iPr) (X = iPr, isopropyl)", "PBE0-D3(BJ)": 2.183}, {"member": "SbH2(iBu) (X = iBu, isobutyl)", "PBE0-D3(BJ)": 2.173}, {"member": "SbH2(tBu) (X = tBu, tert-butyl)", "PBE0-D3(BJ)": 2.198}, {"member": "SbH2(vinyl) (X = vinyl, vinyl)", "PBE0-D3(BJ)": 2.136}, {"member": "SbH2Ph (X = Ph)", "PBE0-D3(BJ)": 2.146}, {"member": "SbH2(SiH3) (X = SiH3, silyl)", "PBE0-D3(BJ)": 2.574}, {"member": "SbH2(SiMe3) (X = SiMe3, trimethylsilyl)", "PBE0-D3(BJ)": 2.587}, {"member": "SbH2F (X = F)", "PBE0-D3(BJ)": 1.921}, {"member": "SbH2Cl (X = Cl)", "PBE0-D3(BJ)": 2.357}, {"member": "SbH2Br (X = Br)", "PBE0-D3(BJ)": 2.512}, {"member": "SbH2I (X = I)", "PBE0-D3(BJ)": 2.724}, {"member": "SbH2(NCO) (X = NCO, isocyanato)", "PBE0-D3(BJ)": 2.031}, {"member": "SbH2(NH2) (X = NH2, amido)", "PBE0-D3(BJ)": 2.038}, {"member": "SbH2(NHMe) (X = NHMe, methylamido)", "PBE0-D3(BJ)": 2.027}, {"member": "SbH2(NHtBu) (X = NHtBu, tert-butylamido)", "PBE0-D3(BJ)": 2.027}, {"member": "SbH2(NMe2) (X = NMe2, dimethylamido)", "PBE0-D3(BJ)": 2.033}, {"member": "SbH2(NEtMe) (X = NEtMe, ethylmethylamido)", "PBE0-D3(BJ)": 2.03}, {"member": "SbH2(NEt2) (X = NEt2, diethylamido)", "PBE0-D3(BJ)": 2.036}, {"member": "SbH2(NiPr2) (X = NiPr2, diisopropylamido)", "PBE0-D3(BJ)": 2.025}, {"member": "SbH2(OH) (X = OH, hydroxo)", "PBE0-D3(BJ)": 1.97}, {"member": "SbH2(OMe) (X = OMe, methoxo)", "PBE0-D3(BJ)": 1.961}, {"member": "SbH2(OEt) (X = OEt, ethoxo)", "PBE0-D3(BJ)": 1.959}, {"member": "SbH2(OiPr) (X = OiPr, isopropoxo)", "PBE0-D3(BJ)": 1.957}, {"member": "SbH2(OtBu) (X = OtBu, tert-butoxo)", "PBE0-D3(BJ)": 1.959}, {"member": "SbH2(OSiMe3) (X = OSiMe3, trimethylsiloxo)", "PBE0-D3(BJ)": 1.952}, {"member": "SbH2(SH) (X = SH, sulfanyl)", "PBE0-D3(BJ)": 2.426}, {"member": "SbH2(SMe) (X = SMe, methanethiolato)", "PBE0-D3(BJ)": 2.409}]}]}